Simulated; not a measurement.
{"formula": "Ho2Si4CN6", "space_group": "P2_1/c", "property": "point defect", "of": {"defect": "V on Ho's site", "site": ["Ho", "4e", 0.1552, 0.0877, 0.4175]}, "method": {"name": "DD-RSH-CAM supercell at one k-point, with the atoms held where r²SCAN left them after a search in PBEsol, and corrected for its size", "program": "Our DFT code for the hybrid's energies, with VASP 6.6.1 for the search and the defect's orbitals, our DFT code for the band gap and the permittivities, and pydefect 0.10.1 for the correction", "known_error": "Only four levels of V to Ni in semiconductors were checked, which were 0.5 eV from measured ones on average and up to 1.2. Those checks against measurement, and any on this hybrid's levels in the notes, took its energies from VASP, and weren't repeated with our DFT code's, which are used here."}, "notes": ["Where V has a partly filled d or f shell, its levels are less sure, since its structures and spins come from semilocal functionals, and a hybrid too can misplace such a shell.", "Only the nearest neighbours are listed, so longer bonds may be left out.", "The remaining notes are on the crystal's structure and ground state.", "Ho is calculated as trivalent, with its 4f electrons held in the core, so their moment and levels are left out. Its PAW file is pslibrary's, regenerated with an added f projector that was set by agreement with VASP.", "The gap in r²SCAN is usually too narrow, but the 4f levels that are left out, above all Pr's and Tb's, can really lie inside a wide gap, and make the real one narrower still."], "caution": "Some of these results are doubtful; see the notes after them.", "structure": {"cell": {"a": 5.901, "b": 9.9, "c": 11.839, "beta": 119.6}, "sites": [["Ho", "4e", 0.1552, 0.0877, 0.4175], ["Ho", "4e", 0.1707, 0.0669, 0.9057], ["Si", "4e", 0.1786, 0.2269, 0.6589], ["Si", "4e", 0.2974, 0.7046, 0.8234], ["Si", "4e", 0.3354, 0.7124, 0.5792], ["Si", "4e", 0.4957, 0.521, 0.2502], ["C", "4e", 0.475, 0.7089, 0.247], ["N", "4e", 0.0056, 0.2099, 0.0014], ["N", "4e", 0.021, 0.2388, 0.2466], ["N", "4e", 0.2023, 0.0532, 0.6362], ["N", "4e", 0.2561, 0.5348, 0.7769], ["N", "4e", 0.4409, 0.5445, 0.6009], ["N", "4e", 0.4598, 0.7126, 0.9902]], "relaxed_in": "r²SCAN", "starting_structure": "a calculated one from the Materials Project"}, "values": {"host_band_gap_eV": 5.01, "stable_charges": [1, 0, -1], "transition_levels": [{"charges": "+1/0", "above_valence_band_eV": 0.61, "below_conduction_band_eV": 4.39}, {"charges": "0/-1", "above_valence_band_eV": 2.49, "below_conduction_band_eV": 2.52}]}, "ground_state": {"method": "r²SCAN", "program": "our DFT code", "energy_above_hull_meV_per_atom": 0, "magnetic_order_without_4f_moments": "none"}, "notes_on_the_results": {"notes": ["Charges from +2 to −2 were calculated, in a supercell of 104 atoms whose images lie 11.5 Å apart. There, at one mean-value k-point, away from Γ, VASP relaxed 28 defect structures with PBEsol, and then, with r²SCAN, the best at each charge that the defect held. A relaxation stops, often at its first step in the second functional, once it is predicted to gain under 4 meV more in the first or 8 meV in the second, and that gain is counted. One that runs out of steps may have up to 50 meV left. The size correction (after Kumagai and Oba) uses a static permittivity of 14.0 to 18.9 by axis. Of two sites it is on the one that is lowest at a charge of +2, by 0.09 eV in PBEsol. Its other charges were started only there, and on another site its levels may differ.", "VASP then ran DD-RSH-CAM on five of the defect's structures and on the perfect cell, with the atoms held. Those are the states that were stable in r²SCAN or might become so, with any other spin that lay lowest in PBEsol but that neither of the two could hold, and the hybrid hasn't tested any other charge. The valence-band top is the perfect cell's highest level, moved by r²SCAN's step from its k-point to the true top, and the gap of 5.0 eV is DD-RSH-CAM's by our DFT code. The 4f electrons of Ho are held in the core, so any band edge, level or trapping that they would bring is left out. DD-RSH-CAM's share of exact exchange falls from 100% at short range to 19% at long range, which is the inverse of the crystal's electronic permittivity, and is half way between at 0.3 Å. Our DFT code then ran each of VASP's DD-RSH-CAM supercells again, with its own PAW files, starting from VASP's spins, and sought no other spin. The hybrid's energies and forces, the potentials for its size corrections and the perfect cell's levels are all our DFT code's. VASP's runs give only the shapes and heights of the defect's orbitals, which decide whether a state counts, and the atoms' shares of the spin.", "As the Fermi level rises through the gap, the defect's charge goes from +1 to 0, then −1. (+1/0) lies 0.61 eV above the valence-band top and 4.39 eV below the conduction-band bottom. (0/−1) lies 2.49 eV above the valence-band top and 2.52 eV below the conduction-band bottom.", "Counting from the valence-band top, the study from r²SCAN's energies, in HSE06's gap of 4.4 eV, has (+2/+1) at 0.69 eV; (+1/0) at 1.26 eV; (0/−1) at 2.36 eV. That puts (+2/+1) 3.74 eV, (+1/0) 3.16 eV and (0/−1) 2.06 eV below HSE06's conduction-band bottom. That study's figures are by VASP.", "At a charge of +1, with one unpaired electron and 83% of the atoms' spin on one V, it has 5 N at 1.93 to 2.41 Å, where Ho had 6 N at 2.32 to 2.58 Å (of which 1 N is now 3.23 Å away), and lies 0.4 Å off the site. At a charge of 0, with two unpaired electrons and 95% of the atoms' spin on one V, it has 6 N at 2.09 to 2.50 Å, where Ho had 6 N at 2.32 to 2.58 Å. At a charge of −1, with three unpaired electrons and 96% of the atoms' spin on one V, it has 6 N at 2.24 to 2.52 Å, where Ho had 6 N at 2.32 to 2.58 Å.", "In DD-RSH-CAM some of the charge is in a band at a charge of −2, so that state is left out.", "At a charge of +2, DD-RSH-CAM leaves a force of 1.6 eV/Å, net of any in the perfect cell, on an atom of a localised state that misses being stable by 0.16 eV, so that state might gain up to some tenths of an eV by relaxing."]}, "run_times": {"this_property": ["Our DFT code, r²SCAN DFPT permittivity and Born charges with their ground state (52 atoms, 16 k-points, 72-point k-mesh for the field's response in a reduced basis): 18 min on 16 vCPUs (Intel Xeon).", "Our DFT code, RPA@r²SCAN dielectric matrix at one q-point with its ground state (52 atoms, 2 k-points, 2,509 empty bands, 100 eV screening cutoff): 4.0 min on 16 vCPUs (Intel Xeon).", "Our DFT code, DD-RSH-CAM single point (52 atoms, 8 k-points): 6.8 min on 16 vCPUs (Intel Xeon).", "Our DFT code, DD-RSH-CAM's screened stand-in single point with band energies (52 atoms, 8 k-points, bands at 2 k-points): 5.9 min on 16 vCPUs (Intel Xeon).", "Our DFT code, r²SCAN single point (52 atoms, 16 k-points): 12 s on 16 vCPUs (Intel Xeon).", "Our DFT code, HSE06 single point with band energies (52 atoms, 8 k-points, bands at 2 k-points): 5.1 min on 16 vCPUs (Intel Xeon).", "Our DFT code, r²SCAN single point with band energies (52 atoms, 45 k-points, bands at 4 k-points): 22 s on 16 vCPUs (Intel Xeon).", "Our DFT code, r²SCAN DFPT Γ-point phonons, permittivity and Born charges with their ground state (52 atoms, 16 k-points, 72-point k-mesh for the field's response in a reduced basis): 91 min on 16 vCPUs (Intel Xeon).", "pydefect, finite-size charge corrections, 34 runs: 1 to 4 s each on 4 vCPUs, summing to 78 s.", "Our DFT code, DD-RSH-CAM single point of a supercell, 6 runs (104 atoms, 1 k-point): from 11 min to 42 min (spin-polarised) on 4 vCPUs (Intel Xeon), summing to 2.6 h.", "Its runs, timed or not, include those on the perfect crystal, and the semilocal search for the defect's structures."]}}